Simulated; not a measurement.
{"formula": "NaNbO3", "space_group": "P4/mbm", "property": "Bader charges", "method": {"name": "r²SCAN, with Bader's analysis of the density", "program": "our DFT code", "known_error": "In our tests on over 100 crystals, our DFT code's and VASP's mean charges of an element differed by 0.01 e in the median, and by about 0.3 e at most, in perchlorates, where our DFT code's match a calculation with all the electrons."}, "notes": ["A Bader charge is not an oxidation state: in a salt it's usually smaller, and in an alloy it also counts how the atoms share the space.", "Our own script averages the atoms' charges, and gives any maximum of the density on a bond between two like atoms of a non-metal or metalloid to those atoms.", "The remaining notes are on the crystal's structure and ground state.", "A real form can lie above another if it is made at high pressure or temperature. DFT can also misrank two forms, as r²SCAN puts rutile above anatase, and hcp Co above bcc.", "The gap in r²SCAN is typically 20 to 30% too narrow, by our tests."], "values": {"mean_charges_e": {"Na": 0.9, "Nb": 2.91, "O": -1.27}, "mean_basin_volumes_Å3": {"Na": 8.3, "Nb": 8.8, "O": 14.1}}, "structure": {"cell": {"a": 5.478, "c": 3.961}, "sites": [["Na", "2c", 0, 0.5, 0.5], ["Nb", "2a", 0, 0, 0], ["O", "2b", 0, 0, 0.5], ["O", "4g", 0.1966, 0.6966, 0]], "relaxed_in": "r²SCAN", "starting_structure": "a measured one from the Crystallography Open Database"}, "ground_state": {"method": "r²SCAN", "program": "our DFT code", "energy_above_hull_meV_per_atom": 15, "magnetic_order": "none"}, "notes_on_the_results": {"notes": ["The remaining notes are on the crystal's structure and ground state.", "The crystal lies 15 meV per atom above another structure of this formula, a measured one (COD 9013407) in space group R3c."]}, "run_times": {"this_property": ["Our DFT code, r²SCAN single point with Bader charges (10 atoms, 300 k-points): 8 s on 4 vCPUs (AMD EPYC)."]}}